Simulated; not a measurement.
{"formula": "HoErAg2Se4", "space_group": "Cmm2", "property": "effective masses", "method": {"name": "r²SCAN without spin–orbit coupling or phonons, as the bare bands' conductivity masses, averaged over each edge's carriers at 300 K", "program": "Our DFT code and BoltzTraP2 26.3.1", "known_error": "We have no test with 4f electrons in the core, and in our tests against HSE06 with spin–orbit coupling, r²SCAN's mean masses were 8% off for the electrons of 12 semiconductors and 13% off for the holes of nine, which were mostly too light."}, "notes": ["A carrier's mass is the harmonic mean over directions.", "The distance to the next band is the least at one k-point, among the states within 0.1 eV of the edge.", "Real 4f levels, which are left out, can lie within the gap, and then take the place of a band edge.", "The remaining notes are on the crystal's structure and ground state.", "Ho and Er are calculated as trivalent, with their 4f electrons held in the core, so those moments and levels are left out. Their PAW files are pslibrary's, regenerated with an added f projector that was set by agreement with VASP.", "r²SCAN puts Cu's and Ag's filled d levels too high, so such a compound's gap is typically 0.6 to 1.1 eV too narrow, and can close."], "structure": {"cell": {"a": 9.526, "b": 9.523, "c": 4.241}, "sites": [["Ag", "4c", 0.25, 0.25, 0], ["Ho", "2a", 0, 0, 0.2116], ["Er", "2b", 0, 0.5, 0.7864], ["Se", "4d", 0.2023, 0, 0.7195], ["Se", "4e", 0, 0.2991, 0.2783]], "relaxed_in": "r²SCAN", "starting_structure": "a calculated one from the Open Quantum Materials Database"}, "values": {"electron_mass_mₑ": 0.46, "electron_masses_by_direction_mₑ": {"along a": 0.42, "along c": 0.47, "along b": 0.48}, "electron_density_of_states_mass_mₑ": 0.45, "effective_density_of_conduction_states_at_300_K_per_cm3": 7.6e+18, "conduction_bottom_at": "Γ", "distance_to_the_next_conduction_band_eV": 0.21, "hole_mass_mₑ": 0.57, "hole_masses_by_direction_mₑ": {"along c": 0.57, "along a": 0.58, "along b": 0.58}, "hole_density_of_states_mass_mₑ": 0.56, "effective_density_of_valence_states_at_300_K_per_cm3": 1e+19, "valence_top_at": "Γ", "distance_to_the_next_valence_band_eV": 0.39}, "ground_state": {"method": "r²SCAN", "program": "our DFT code", "energy_above_hull_meV_per_atom": 0, "magnetic_order_without_4f_moments": "none"}, "run_times": {"this_property": ["Our DFT code, r²SCAN single point with band energies, 2 runs (8 atoms, 48 k-points): 37 s (bands at 52 k-points) and 52 s (bands at 55 k-points) on 4 vCPUs (Intel Xeon).", "Our DFT code, r²SCAN single point with band energies, 4 runs (8 atoms, 48 k-points): from 14 s (bands at 320 k-points) to 24 s (bands at 164 k-points) on 16 vCPUs (Intel Xeon), summing to 70 s.", "BoltzTraP2, band interpolation and Boltzmann transport (8 atoms, 4 bands, 428 irreducible k-points): 11 s on 4 vCPUs (AMD EPYC).", "Together these used 25 vCPU-minutes."]}}